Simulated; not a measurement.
{"formula": "Y2Cr2O7", "space_group": "I4_1/a", "property": "refractive index and optical absorption", "method": {"name": "r²SCAN+U by independent particles, moved to HSE06's gap, without excitons, local fields, phonons or spin–orbit coupling", "program": "dft", "known_error": "We have no test on magnets, and in our tests on 54 other crystals with direct gaps over 1.2 eV, it missed the refractive index measured below the gap by 3% on average."}, "notes": ["HSE06 can hold up moments and open a false gap in a compound that is really a metal, as many with one d electron or a mixed valence are.", "The onsets share the error of HSE06's gap. In our tests on 44 magnetic insulators of 3d metals, HSE06 missed the measured gap, mostly an edge of absorption, by 0.7 eV on average, and was usually too wide.", "Coordinates of k are in the reciprocal axes of the conventional cell.", "The remaining notes are on the crystal's structure and ground state.", "r²SCAN+U can choose the wrong magnetic order, or give one to a crystal that really has none."], "caution": "Some of these results are doubtful; see the notes after them.", "values": {"refractive_index_at_long_wavelengths": 2.46, "electronic_permittivity": 6.06, "refractive_index_at_589_nm": 2.89, "refractive_index_at_589_nm_by_polarisation": {"across c": 2.9, "along c": 2.88}, "birefringence_at_long_wavelengths": 0.002, "birefringence_at_589_nm": 0.015, "abbe_number": null, "onset_of_direct_absorption_at_1_per_μm_eV": 2.27, "onset_above_band_gap_eV": 0.27, "onset_of_direct_absorption_at_10_per_μm_eV": 2.35, "direct_absorption_at_589_nm_per_μm": 0, "efficiency_of_an_ideal_solar_cell_0.5_μm_thick_by_direct_absorption_percent": 14.6}, "structure": {"origin_choice": 2, "cell": {"a": 7.036, "c": 9.936}, "sites": [["Y", "8c", 0, 0, 0], ["Cr", "8d", 0, 0, 0.5], ["O", "4a", 0, 0.25, 0.125], ["O", "8e", 0, 0.25, 0.422], ["O", "16f", 0.2021, 0.0471, 0.6306]], "relaxed_in": "r²SCAN+U (U = 1 eV on Cr)", "starting_structure": "a calculated one from the Materials Project"}, "ground_state": {"method": "r²SCAN+U", "program": "dft", "energy_above_hull_meV_per_atom": 38, "magnetic_order": "ferromagnetic"}, "notes_on_the_results": {"notes": ["Every transition is moved up by 1.64 eV, which makes the least direct gap 2.26 eV, as in HSE06. The band gap in HSE06 is 1.99 eV, and without phonons nothing is absorbed between the two.", "The transition across r²SCAN+U's least direct gap, at a point near k = (0.18, 0.63, 0), is weak: its Kane energy 2|p|²/m is 0.02 eV, as a mean over polarisations (0.03 across c and 0.00 along c). No transition at that point up to 3.0 eV higher has a mean Kane energy of 1 eV. But absorption is strong just above that gap, so the transition across the least direct gap doesn't describe the edge.", "The polarisations' onsets lie close together: their spread, from where one reaches 1 per μm to where all do, is 0.03 eV.", "Up to 9 eV, the mean ε₂, smoothed, has peaks of 7.9 at 2.7 eV, 5.8 at 5.5 eV and 5.2 at 7.8 eV.", "The mean index rises by 0.6775 from 656 to 486 nm, for an Abbe number of 2.8, which doesn't count, since the crystal absorbs at or near those wavelengths.", "Sunlight (AM1.5G) offers 14.7 mA/cm² above the band gap of 1.99 eV, of which a film 500 nm thick on a mirror, with no reflection at its front, absorbs 9.4 by direct transitions. With only the radiative loss of a perfect absorber with that gap, a film's efficiency would be 14.6%. That is as uncertain as the absorption near the edge.", "The shift exceeds the gap that it corrects, so the strength of the absorption near the edge is uncertain. Where that absorption is strong, the index is uncertain too, even at long wavelengths. In a magnet one shift for all transitions is crude, and those within an ion's own shell, which colour many such crystals, are missing.", "The remaining notes are on the crystal's structure and ground state.", "The crystal's relaxation began in space group P-1 with 22 atoms in the primitive cell, and ended within 0.03 Å of the higher symmetry of space group I4_1/a.", "Learned potentials relaxed some other structures of this formula and put them higher, and DFT didn't calculate them, so one may still be lower.", "In our tests on oxides of tetravalent or pentavalent Cr, so narrow a gap in r²SCAN with a U was typically a quarter of HSE06's. So it may be several times too narrow, though the only one that we could set against measurement was too wide."]}, "run_times": {"this_property": ["HSE06 single point with band energies (22 atoms, 3×3×3 k-mesh, bands at 12 k-points, spin-polarised): 62 s on 16 vCPUs (AMD EPYC).", "r²SCAN+U single point with independent-particle optics, 2 runs (22 atoms, 192 k-points, spin-polarised): 94 s (1 k-point for the optics, 68 empty bands) and 33 min (98 empty bands) on 16 vCPUs (AMD EPYC).", "Together these used 9.4 vCPU-hours."]}}